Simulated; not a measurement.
{"property": "binding energies and charge levels of a defect pair", "host": "wurtzite ZnO", "formula": "ZnO", "space_group": "P6_3mc", "defect": "Cl on a site of O next to F on a site of O", "symbol": "Cl_O–F_O", "method": "The defects' values and the gaps are calculated by DFT, and not measured. The main ones are the hybrid HSE06's, with PBE0's and r²SCAN's beside them where those were obtained. The program is the DFT code, a plane-wave PAW code, at 420 eV, with one mean-value k-point in each supercell. In every functional the cell is held at r²SCAN's lattice, and the host's sites and the distances between them are r²SCAN's. At each charge r²SCAN relaxed many starts in the small cell (sites, bonds made or broken, spins and random moves), and the best of those in the main cell. HSE06 then relaxed the best few at the charges that might be stable, with further starts where a carrier might settle on one atom. PBE0, whose gap is wider, relaxed HSE06's lowest states again. Charged cells have Kumagai and Oba's correction (Phys. Rev. B 89, 195205), by our own code, with the static permittivity. Band edges are the perfect crystal's in the same functional, a hybrid's from a coarse mesh plus r²SCAN's change to a fine one, and they aren't shifted to the measured gap. As a check of the size, r²SCAN's lowest structures were relaxed again in the large cell. There is no spin–orbit coupling, dispersion term or vibrational energy. Each run's spin is collinear and fixed. Open shells with no net spin were tried only on dangling bonds in a covalent crystal, or where some moments had turned over by themselves. Holes on separate anions were mostly tried only with parallel spins, so their net spin is undecided.", "known_error": "Against 60 measured levels of pairs, most of them in Si and none a deep one in an oxide, this method's HSE06 missed by 0.09 eV on average and by at most 0.42, so close levels or spins may be in the wrong order, and 14 of the 60 came out metastable or at or beyond a band's edge. Against 18 measured binding energies HSE06 missed by 0.21 eV on average and by at most 0.74, nearly always binding too strongly. Other functionals' values weren't checked against measurements. Levels in wide-gap oxides and nitrides are probably less sure, since they move with the share of exact exchange. The large cell moved about 95% of r²SCAN's levels and bindings by 0.09 eV or less, though it tends to move a layered host's further. Searching 61 defects again, with three times the random moves, found a lower state in HSE06 for 5 of them, by 0.2 to 0.5 eV, and at 7 of 183 stable charges.", "definitions": "The two parts are nearest neighbours of their kinds of site, and an interstitial lies beside its partner or on an atom beside it. A binding energy is the separate parts' energy less the pair's, so it's positive where they attract. At a fixed charge the parts share it in the cheapest way that their counted states allow, which may leave a hole (h⁺) or an electron (e⁻) to the crystal. At a given Fermi level each has its own stable charge, and electrons come and go at that level. A neutral defect is the lowest of its neutral state and its charged ones with their carriers given to the crystal, at the band's edge or self-trapped. Each charge has the lowest sites, shape and spin that were found for it, so a level may join states on unlike sites. Levels are thermodynamic. Stable charges, structures and unlabelled values are HSE06's. A level at or just beyond an edge is of a localised state, and may lie inside the real gap, above all where HSE06's is too narrow. Another functional's values are for the same charges, from its own valence band, and may lie outside its own gap. They're left out where no such state was obtained in it, or its lowest isn't counted. A state isn't counted if a carrier has over 30% of its weight spread on the far half of the atoms, so shallow, hydrogen-like levels are missing, and such a donor or acceptor shows as charged across the gap. Nor is one in which the host breaks down at an extreme charge, by joining its anions with more holes than the parts bring or by further atoms leaving their sites, though most that have a milder charge's shape do count, as do most pairs with v_O at +2. Such states weren't searched in full. A state's energy is its cell's less the perfect cell's, with its electrons exchanged at the valence band's top and no reservoir for its atoms. Its nearest atoms are in Å from its middle. An atom's moment is the spin in its share of the cell, which can be a neighbour's dangling bond's. A small v is a vacancy.", "notes_with_values_in_HSE06_unless_they_name_another_method": [], "band_gap_eV": {"HSE06": 2.53, "PBE0": 3.21, "r2SCAN": 1.24}, "binding_energies": {"at_fixed_charge": [{"reaction": "Cl_O(+1) + F_O(+1) → Cl_O–F_O(+2)", "binding_eV": {"HSE06": -0.45, "PBE0": -0.45, "r2SCAN": -0.43, "r2SCAN_in_the_large_cell": -0.41}}], "by_fermi_level_in_HSE06": [{"fermi_level": "the valence band's top", "reaction": "Cl_O(+1) + F_O(+1) → Cl_O–F_O(+2)", "binding_eV": {"HSE06": -0.45}}, {"fermi_level": "mid-gap", "reaction": "Cl_O(+1) + F_O(+1) → Cl_O–F_O(+2)", "binding_eV": {"HSE06": -0.45}}, {"fermi_level": "the conduction band's bottom", "reaction": "Cl_O(+1) + F_O(+1) → Cl_O–F_O(+2)", "binding_eV": {"HSE06": -0.45}}], "between_neutral_defects_in_HSE06": {"binding_eV": {"HSE06": -0.45}, "with_their_carriers_in_the_crystal": ["Cl_O–F_O(+2)", "Cl_O(+1)", "F_O(+1)"]}, "further_apart_in_r2SCAN": {"charge": 2, "about": "Some pairings beyond nearest neighbours, on the nearest pair's kinds of site, each relaxed once at its spin, with no search. A negative energy means that it's bound more strongly.", "pairings": [{"sites_apart_Å": 4.56, "energy_above_the_nearest_pair_eV": {"r2SCAN": -0.13}}, {"sites_apart_Å": 4.56, "energy_above_the_nearest_pair_eV": {"r2SCAN": -0.11}}, {"sites_apart_Å": 4.56, "energy_above_the_nearest_pair_eV": {"r2SCAN": -0.1}}]}}, "stable_charges_in_HSE06": [2], "charge_transition_levels": [], "parts_alone": {"Cl_O": {"stable_charges_in_HSE06": [1], "charge_transition_levels": []}, "F_O": {"stable_charges_in_HSE06": [1], "charge_transition_levels": []}}, "states": [{"method": "HSE06", "charge": 2, "stable_for_fermi_levels_eV": [0.0, 2.53], "net_spin_μB": 0, "structure": "One Cl lies on a 4-fold site of O, with 4 Zn at 2.38 to 2.40 Å. One F lies on a 4-fold site of O, with 4 Zn at 2.07 to 2.23 Å. Those two atoms are 3.15 Å apart.", "energy_eV": {"HSE06": -758.734}, "of_which_Kumagai_Oba_correction_eV": 0.847, "nearest_atoms": ["Cl 0.80 -0.47 1.27", "F -0.80 0.47 -1.27", "Zn 0.98 -0.57 -1.12", "Zn -2.57 -0.58 -0.54", "Zn -0.79 2.53 -0.53", "Zn -0.81 0.48 -3.50", "Zn -1.10 0.64 2.16", "Zn 2.75 0.63 2.14", "Zn 0.83 -2.70 2.13"], "next_state_found": {"method": "HSE06", "higher_by_eV": {"HSE06": 0.04}, "net_spin_μB": 0, "structure": "One Cl lies on a 4-fold site of O, with 4 Zn at 2.32 to 2.45 Å. One F lies on a 4-fold site of O, with 4 Zn at 2.08 to 2.21 Å. Those two atoms are 3.20 Å apart."}}], "search": {"charges_tried": [0, 1, 2, 3, 4], "r2SCAN_relaxations_in_the_small_cell": 304, "r2SCAN_relaxations_in_the_main_cell": 8, "HSE06_relaxations": 2}, "host_crystal": {"lattice": "relaxed in r²SCAN", "primitive_cell_Å": ["3.2351 0.0000 0.0000", "-1.6176 2.8017 0.0000", "0.0000 0.0000 5.2112"], "atoms_Å": ["Zn 0.0000 1.8678 5.2096", "Zn 1.6176 0.9339 2.6040", "O 0.0000 1.8678 1.9767", "O 1.6176 0.9339 4.5823"], "static_permittivity_in_r2SCAN_xx_yy_zz": [8.8, 8.8, 9.7], "supercells": {"small": {"atoms": 72, "nearest_image_Å": 10}, "main": {"atoms": 140, "nearest_image_Å": 12.4, "matrix": [[2, 4, -1], [1, -3, -1], [-4, -3, -1]], "k_point": [0.23, -0.23, 0.25]}, "large": {"atoms": 280, "nearest_image_Å": 16}}}, "run_times": ["search of many r²SCAN relaxations, four at a time, in the small cell, 9 runs (72 atoms): 287 to 1,737 s each on 16 vCPUs (AMD EPYC).", "r²SCAN relaxation, in the main cell, 13 runs: 40 to 113 s each on 8 vCPUs (AMD EPYC).", "HSE06 band edges, in the primitive cell (4 atoms): 8 s on 32 vCPUs (AMD EPYC).", "r²SCAN band edges, in the primitive cell, 2 runs (4 atoms): 5 to 10 s each on 32 vCPUs (AMD EPYC).", "HSE06 relaxation, in the main cell, 3 runs: 5 to 6 s each on one H100.", "r²SCAN relaxation, in the large cell: 57 s on 32 vCPUs (AMD EPYC).", "r²SCAN relaxation, in the large cell: 6 s on one H100.", "PBE0 relaxation, in the main cell, 2 runs: 5 to 6 s each on one H100.", "PBE0 band edges, in the primitive cell (4 atoms): 7 s on 32 vCPUs (AMD EPYC)."]}